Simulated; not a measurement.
{"formula": "BaPd2S4", "space_group": "P2_1/m", "property": "doping limits", "method": {"name": "r²SCAN supercells of the charged native defects, at one k-point, corrected for their size, and set against HSE06's band edges", "program": "VASP 6.6.1, with our DFT code for the band edges and the permittivity, and pydefect 0.10.1 for the correction", "known_error": "Where two crystals' limits differed by 0.75 eV or more, the one with the lower value had reached the higher measured carrier density in 26 of 26 p-type pairs, mostly against three oxides, and 36 of 47 n-type ones, and in wide gaps the limits can be too hopeful by 0.7 eV or more."}, "notes": ["The limits are from vacancies of Ba, Pd and S; the vacancy of a whole S₂ group; interstitial Ba, Pd and S; the antisites Ba on Pd, Ba on S, Pd on Ba, Pd on S, S on Ba and S on Pd. Net charges are in brackets, with any spin. The elements' usual charges are no guide here, so each is taken with its electrons paired at growing charges of both signs, up to one that is too great for it, and beyond 4 only as far as its ions' full charges lead. One that involves only Ba keeps its usual charge, though. Unpaired electrons are tried where one of those states has a level for them. A listed state needn't be the defect's stable one anywhere in the gap, and at a high charge may include carriers that the host traps beside it. A defect that rebuilds its bonds in a way that wasn't calculated may cost less, which would make a limit too hopeful. No group was calculated as an interstitial. The supercell has 56 atoms, and its images lie 10.5 Å apart. There, at one mean-value k-point, away from Γ, VASP relaxed 200 defect structures with PBEsol, and then, with r²SCAN, each defect's best at each charge that it held. A relaxation stops, often at its first step in the second functional, once it is predicted to gain under 4 meV more in the first or 8 meV in the second, and that gain is counted. One that runs out of steps may have up to 50 meV left. The size correction (after Kumagai and Oba) uses a static permittivity of 12.5 to 15.5 by axis.", "A limit is the Fermi level at which the first of these native defects costs nothing, and says nothing of whether a dopant dissolves or is shallow."], "values": {"host_band_gap_eV": 1.78, "p_type_limit_above_valence_band_eV": -0.06, "n_type_limit_below_conduction_band_eV": -0.1, "growth_for_these_limits": "the best for each doping"}, "structure": {"cell": {"a": 6.753, "b": 6.82, "c": 7.269, "beta": 110.05}, "sites": [["Ba", "2e", 0.285, 0.25, 0.4945], ["Pd", "2a", 0, 0, 0], ["Pd", "2e", 0.517, 0.25, 0.0109], ["S", "2e", 0.0263, 0.25, 0.7876], ["S", "2e", 0.7964, 0.25, 0.5094], ["S", "4f", 0.3675, 0.0046, 0.1443]], "relaxed_in": "r²SCAN", "starting_structure": "a calculated one from the Materials Project"}, "ground_state": {"method": "r²SCAN", "program": "our DFT code", "energy_above_hull_meV_per_atom": 0, "magnetic_order": "none"}, "notes_on_the_results": {"notes": ["Aligned by the mean electrostatic potential, HSE06's valence-band top lies 0.50 eV below r²SCAN's, and its conduction-band bottom 0.21 eV above r²SCAN's, whose gap is 1.07 eV with the supercell's settings. The chemical potentials are bounded by the crystal's competing phases, calculated in our DFT code with r²SCAN at 0 K. Any lower form of its own formula is ignored.", "p-type limit: −0.06 eV, counted from the valence-band top into the gap, and so inside the band. Only with the Fermi level there would the S vacancy (+, spin 1/2) and S on Pd (2+) cost nothing. By HSE06's edges that is too near the edge to tell whether p-type doping is hindered. This is in the growth that favours p-type doping most, with chemical potentials, counted from the elements at 0 K, of −4.55 eV for Ba, −0.62 eV for Pd and −0.32 eV for S, in equilibrium with solid PdS from the Materials Project.", "In that growth, with the Fermi level at the valence-band top, the formation energies, in the order in which the donors would pin it, are 0.06 eV for the S vacancy (+, spin 1/2), 0.11 eV for S on Pd (2+), 0.44 eV for interstitial Pd (2+, spin 1), 0.30 eV for interstitial S (+, spin 1/2), 0.75 eV for the Pd vacancy (2+), 1.57 eV for interstitial S (4+), 0.92 eV for the S vacancy (2+), 1.92 eV for Pd on S (4+), 0.50 eV for S on Pd (+, spin 1/2), 2.70 eV for Pd on S (5+, spin 1/2), 1.08 eV for interstitial S (2+), 2.48 eV for interstitial Pd (4+), 1.88 eV for Ba on S (3+, spin 1/2), 2.53 eV for Ba on S (4+), 1.94 eV for Pd on S (3+, spin 1/2), 1.99 eV for Pd on Ba (3+, spin 1/2), 1.35 eV for Ba on Pd (2+), 1.41 eV for Ba on S (2+), 1.52 eV for Pd on Ba (2+), 0.78 eV for interstitial Pd (+, spin 1/2), 1.79 eV for interstitial Ba (2+), 1.82 eV for the S₂ vacancy (2+), 1.96 eV for Pd on S (2+), 1.13 eV for Pd on S (+, spin 1/2), 1.21 eV for Pd on Ba (+, spin 1/2), 1.36 eV for the Pd vacancy (+, spin 1/2), 1.41 eV for the S₂ vacancy (+, spin 1/2), 2.87 eV for S on Ba (2+, spin 1), 1.50 eV for Ba on Pd (+, spin 1/2), 2.62 eV for S on Ba (+, spin 1/2), 3.15 eV for interstitial Ba (+, spin 1/2) and 3.20 eV for Ba on S (+, spin 1/2). Where a defect costs more at a greater charge, by these energies it never takes that charge with the Fermi level in the gap. Around the S vacancy (+, spin 1/2), its nearest S (at first 2.09 Å away) moves about 0.15 Å outwards.", "n-type limit: −0.10 eV, counted from the conduction-band bottom into the gap, and so inside the band. Only with the Fermi level there would the Ba vacancy (2−) cost nothing. By HSE06's edges that is too near the edge to tell whether n-type doping is hindered. This is in the growth that favours n-type doping most, with chemical potentials, counted from the elements at 0 K, of −4.52 eV for Ba, −0.60 eV for Pd and −0.33 eV for S, in equilibrium with solid PdS from the Materials Project and solid BaS from the Materials Project.", "In that growth, with the Fermi level at the conduction-band bottom, the formation energies, in the order in which the acceptors would pin it, are 0.19 eV for the Ba vacancy (2−), 0.71 eV for the Pd vacancy (2−), 2.26 eV for the S vacancy (3−, spin 1/2), 1.55 eV for Pd on Ba (2−), 3.35 eV for the S vacancy (4−), 2.54 eV for S on Ba (3−, spin 1/2), 3.49 eV for Pd on Ba (4−), 1.76 eV for the S vacancy (2−), 3.57 eV for Pd on S (4−), 1.83 eV for S on Ba (2−), 2.75 eV for Pd on Ba (3−, spin 1/2), 2.75 eV for Pd on S (3−, spin 1/2), 2.01 eV for Pd on S (2−), 2.03 eV for S on Pd (2−), 1.06 eV for the Pd vacancy (−, spin 1/2), 2.47 eV for interstitial Pd (2−), 5.77 eV for Ba on S (4−), 4.74 eV for Ba on S (3−, spin 1/2), 3.30 eV for the S₂ vacancy (2−), 1.66 eV for the Ba vacancy (−, spin 1/2), 1.84 eV for Pd on Ba (−, spin 1/2), 1.87 eV for interstitial Pd (−, spin 1/2), 2.11 eV for S on Pd (−, spin 1/2), 2.20 eV for S on Ba (−, spin 1/2), 2.25 eV for Pd on S (−, spin 1/2), 4.71 eV for Ba on S (2−), 2.44 eV for Ba on Pd (−, spin 1/2), 2.52 eV for the S₂ vacancy (−, spin 1/2) and 4.95 eV for Ba on S (−, spin 1/2). Where a defect costs more at a greater charge, by these energies it never takes that charge with the Fermi level in the gap. For a lower form of Ba on S (2−) there is only a rough estimate from PBEsol, by which it would pin the Fermi level later. Around the Ba vacancy (2−), its 9 nearest S (at first 3.18 to 3.45 Å away) move about 0.05 Å outwards, and its 3 nearest Pd (at first 3.54 to 3.85 Å away) move by under 0.05 Å on average.", "The Pd vacancy (4+), the Pd vacancy (3+), the S vacancy (4+), the S vacancy (3+), the S₂ vacancy (4+), the S₂ vacancy (3+), interstitial Pd (3+), interstitial S (3+), Ba on Pd (4+), Ba on Pd (3+), Pd on Ba (4+), S on Ba (4+), S on Ba (3+), S on Pd (4+) and S on Pd (3+) are left out, since each doesn't hold that charge here, and takes electrons from the valence band or from distant atoms. The Pd vacancy (4−), the Pd vacancy (3−), the S vacancy (−), the S₂ vacancy (4−), the S₂ vacancy (3−), interstitial Pd (4−), interstitial Pd (3−), interstitial S (2−), interstitial S (−), Ba on Pd (2−), S on Ba (4−), S on Pd (4−) and S on Pd (3−) are left out, since each doesn't hold that charge here, and gives electrons to the conduction band or to distant atoms. Whether a defect holds a charge was tested only in PBEsol or r²SCAN, so a state that is left out might be held with the Fermi level between r²SCAN's band edge and HSE06's. Both limits lie beyond r²SCAN's own band edges, so such a state could pin the Fermi level sooner. A hole or an electron in a wide orbital that is made of a band's own states is taken to move with that band's edge from r²SCAN to HSE06. The formation energies above include that change, which is 1.01 eV for the S vacancy (2+), 1.01 eV for the S₂ vacancy (2+), 2.02 eV for interstitial Pd (4+), 1.01 eV for interstitial S (2+), 1.01 eV for interstitial S (4+), 1.01 eV for Ba on S (4+), 0.50 eV for Ba on S (3+, spin 1/2), 0.21 eV for Ba on S (+, spin 1/2), 1.01 eV for Pd on Ba (2+), 1.51 eV for Pd on Ba (3+, spin 1/2), 0.50 eV for Pd on Ba (+, spin 1/2), 1.01 eV for Pd on S (2+), 0.50 eV for Pd on S (5+, spin 1/2), 1.01 eV for S on Ba (2+, spin 1), 0.50 eV for S on Ba (+, spin 1/2), 0.50 eV for the Ba vacancy (−, spin 1/2), 0.42 eV for the S vacancy (4−), 0.42 eV for the S₂ vacancy (2−), 0.42 eV for interstitial Pd (2−), 0.21 eV for interstitial Pd (−, spin 1/2), 0.21 eV for Ba on Pd (−, spin 1/2), 0.42 eV for Ba on S (4−), 0.42 eV for Pd on Ba (4−), 0.21 eV for Pd on Ba (3−, spin 1/2), 0.42 eV for Pd on S (4−), 0.21 eV for Pd on S (3−, spin 1/2) and 0.21 eV for S on Ba (3−, spin 1/2).", "The remaining notes are on the crystal's structure and ground state.", "At its size, the gap in r²SCAN is typically 20 to 40% too narrow, by our tests, and can be under half the real one."]}, "run_times": {"this_property": ["Our DFT code, r²SCAN single point (14 atoms, 36 k-points): 8 s on 4 vCPUs (AMD EPYC).", "Our DFT code, HSE06 single point with band energies (14 atoms, 48 k-points, bands at 3 k-points): 3.5 min on 16 vCPUs (AMD EPYC).", "Our DFT code, r²SCAN single point with band energies (14 atoms, 72 k-points, bands at 4 k-points): 13 s on 4 vCPUs (AMD EPYC).", "Our DFT code, r²SCAN DFPT Γ-point phonons, permittivity and Born charges with their ground state (14 atoms, 72 k-points, further k-points of its own for the field's response): 58 s on 16 vCPUs (AMD EPYC).", "pydefect, finite-size charge corrections, 267 runs: 2 to 3 s each on 4 vCPUs, summing to 9.1 min.", "Its runs, timed or not, include those on the perfect crystal, and any on an element, but not those behind its hull of competing phases."]}}